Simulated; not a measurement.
{"formula": "MgZr4N5", "space_group": "I4/m", "property": "Raman spectrum", "method": {"name": "harmonic modes at Γ, from force constants by perturbation theory in r²SCAN", "program": "The DFT code, with our own scripts for the modes and their symmetries", "known_error": "In our tests on 8 metals, half of 23 measured Raman lines were met within 2.1%, but three were 13 to 15% off."}, "notes": ["Only a few kinds of bond are examined in naming a mode's motion, so it may also stretch others.", "The lines' areas aren't calculated.", "The k-points can move a metal's low modes far: in our tests a denser mesh raised one by half in one metal, and made a large imaginary one real in another."], "caution": "Some of these results are doubtful; see the notes after them.", "structure": {"cell": {"a": 7.199, "c": 4.536}, "sites": [["Mg", "2a", 0, 0, 0], ["Zr", "8h", 0.2017, 0.3957, 0], ["N", "2b", 0, 0, 0.5], ["N", "8h", 0.0961, 0.7026, 0]], "relaxed_in": "r²SCAN", "starting_structure": "a calculated one from the Open Quantum Materials Database"}, "values": {"lines_allowed_by_symmetry": 10, "strongest_line_cm-1": null, "strongest_line_percent_of_area": null, "strongest_line_efficiency_1e-9_per_cm_per_sr": null, "total_efficiency_1e-9_per_cm_per_sr": null, "lines": [{"frequency_cm-1": 180, "symmetry": "Bg", "kinetic_energy_and_motion": "Zr 99%"}, {"frequency_cm-1": 200, "symmetry": "Ag", "kinetic_energy_and_motion": "Zr 100%"}, {"frequency_cm-1": 225, "symmetry": "Eg", "kinetic_energy_and_motion": "Zr 99%"}, {"frequency_cm-1": 255, "symmetry": "Bg", "kinetic_energy_and_motion": "Zr 100%"}, {"frequency_cm-1": 261, "symmetry": "Ag", "kinetic_energy_and_motion": "Zr 100%"}, {"frequency_cm-1": 434, "symmetry": "Bg", "kinetic_energy_and_motion": "N 99%"}, {"frequency_cm-1": 486, "symmetry": "Eg", "kinetic_energy_and_motion": "N 99%; stretches Zr–N"}, {"frequency_cm-1": 497, "symmetry": "Ag", "kinetic_energy_and_motion": "N 100%"}, {"frequency_cm-1": 539, "symmetry": "Ag", "kinetic_energy_and_motion": "N 100%; stretches Zr–N"}, {"frequency_cm-1": 547, "symmetry": "Bg", "kinetic_energy_and_motion": "N 100%; stretches Zr–N"}], "optical_modes_by_where_symmetry_allows_them": {"Raman": "4Ag + 4Bg + 2Eg", "infrared": "3Au + 5Eu", "neither Raman nor infrared": "2Bu"}}, "ground_state": {"method": "r²SCAN", "program": "dft", "energy_above_hull_meV_per_atom": 13, "magnetic_order": "none"}, "notes_on_the_results": {"notes": ["In r²SCAN the crystal has no gap, so any laser would be in resonance.", "A separate calculation of its harmonic spectrum, by frozen waves, found no imaginary mode at its own wavevectors."]}, "run_times": {"this_property": ["r²SCAN DFPT Γ-point phonons with their ground state (10 atoms, 768 k-points): 16 min on 16 vCPUs (Intel Xeon)."]}}